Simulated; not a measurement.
{"formula": "Ag2ZrS3", "space_group": "C2/m", "property": "band gap", "method": {"name": "HSE06, without phonons or spin–orbit coupling, but for the values that name the coupling", "program": "dft", "known_error": "In our tests on nine compounds of Cu with an early transition metal, HSE06 was usually too wide, by 0.3 eV on average, and in two such oxides of Ag it was within 0.25."}, "notes": ["Coordinates of k are in the reciprocal axes of the conventional cell."], "structure": {"cell": {"a": 19.239, "b": 3.828, "c": 7.066, "beta": 90.96}, "sites": [["Ag", "4i", 0.0228, 0, 0.3092], ["Ag", "4i", 0.3088, 0, 0.0269], ["Zr", "4i", 0.3458, 0, 0.5637], ["S", "4i", 0.1054, 0, 0.6354], ["S", "4i", 0.2364, 0, 0.3055], ["S", "4i", 0.4174, 0, 0.8519]], "relaxed_in": "r²SCAN", "starting_structure": "a calculated one from the Open Quantum Materials Database"}, "values": {"band_gap_eV": 1.7, "gap_type": "indirect, but nearly direct", "valence_top_at": "zone-boundary point k = (1, 0, 0)", "conduction_bottom_at": "zone-boundary point k = (0, 0, 0.5)", "least_direct_gap_eV": 1.72, "least_direct_gap_at": "zone-boundary point k = (0, 0, 0.5)", "band_gap_with_spin_orbit_eV": 1.68}, "ground_state": {"method": "r²SCAN", "program": "dft", "energy_above_hull_meV_per_atom": 29, "band_gap_eV": 1.1, "magnetic_order": "none"}, "notes_on_the_results": {"notes": ["The gap with spin–orbit coupling is HSE06's, less the 0.02 eV that the coupling takes from the gap in r²SCAN on this structure."]}, "run_times": {"this_property": ["HSE06 single point with band energies (12 atoms, 80 k-points, bands at 6 k-points): 38 s on 16 vCPUs (AMD EPYC).", "r²SCAN+SOC single point with band energies (12 atoms, 36 k-points, with a search for the band edges over many further k-points): 13 s on 16 vCPUs (AMD EPYC).", "Together these used 14 vCPU-minutes.", "Of these, the runs added for a study of the band edges with spin–orbit coupling (methods run: r²SCAN+SOC) used 3.5 vCPU-minutes.", "A calculation may also rest on runs that weren't added for it."]}}